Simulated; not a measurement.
{"subject": "Si with Ga on 0.463% of the Si sites (2.3×10²⁰ cm⁻³)", "series": ["Dopants on 0.463% of the Si sites of Si (2.3×10²⁰ cm⁻³)", "Ga in Si"], "host": {"name": "Si", "space_group": "Fd-3m", "conventional_vectors_ang": {"a": [5.444, 0.0, 0.0], "b": [0.0, 5.444, 0.0], "c": [0.0, 0.0, 5.444]}, "about": "Its lattice was relaxed beforehand in our DFT code, with r²SCAN.", "conduction_edge_at": "0.83 of the way from Γ to X", "valence_edge_at": "Γ"}, "cell": {"about": "One neutral dopant in a periodic cell with the undoped lattice, so the dopants form an ordered array, all of them substitutional, with no pairs, clusters or compensating defects. It doesn't show whether so much can be dissolved, or how much of it would be active in a real sample. In particular, one neutral dopant can't form a negative DX centre by taking another's electron.", "formula": "Si215Ga", "nearest_dopants_apart_ang": 16.3, "vectors_ang": [[16.333, 0.0, 0.0], [0.0, 16.333, 0.0], [0.0, 0.0, 16.333]]}, "structure": {"method": "r²SCAN in VASP 6.6.1 (our patched build), on a k-mesh of 3×3×3, through Γ, with our own optimiser. PBEsol first relaxed 6 starts with no symmetry in a cell of 64 atoms: the dopant on its site, with its neighbours moved out or in, with a bond broken in either of two ways, and shaken. r²SCAN then relaxed the lowest few there, each with the symmetry that it nearly had, and the best once more with no symmetry and a bond stretched. The lowest, and up to three others that might be lower at this concentration, were then relaxed in this cell. A form with less symmetry is taken only if it's lower by about 0.03 eV. In r²SCAN, a dopant whose valence differs from the replaced atom's began with a moment, and unless one is given lost it, or was lower without it. A hybrid's own relaxation, which wasn't run, might trap a carrier that this leaves free.", "site": "Si site, beside 4 Si", "point_group": "-43m", "keeps_the_site's_symmetry": true, "dopant's_move_ang": 0.0, "bonds_ang": ["Si 2.383", "Si 2.383", "Si 2.383", "Si 2.383"], "the_replaced_atom's_bonds_ang": ["Si 2.357", "Si 2.357", "Si 2.357", "Si 2.357"], "atoms_near_the_dopant_ang": ["Ga 0.000 0.000 0.000", "Si -1.376 -1.375 -1.376", "Si -1.376 1.376 1.376", "Si 1.376 -1.375 1.376", "Si 1.376 1.376 -1.376", "Si -0.015 2.726 2.726", "Si 0.015 2.727 -2.726", "Si 0.015 -2.726 2.726", "Si -0.015 -2.726 -2.726", "Si 2.726 -0.015 2.726", "Si 2.727 0.015 -2.726", "Si 2.726 2.726 -0.015", "Si 2.727 -2.726 0.015", "Si -2.726 0.015 2.726", "Si -2.726 -0.015 -2.726", "Si -2.726 2.727 0.015", "Si -2.726 -2.726 -0.015"]}, "lattice_strain": {"method": "r²SCAN in VASP 6.6.1 (our patched build): the doped cell's stress, less the undoped cell's and corrected for the plane waves' cutoff and the forces left on its atoms, over the host's stiffness. This is the strain that would free the cell, to first order, averaged over the dopant's orientations. It includes the free carriers' own effect. The bands below are at the undoped lattice, and the gap's further change is the undoped host's under this strain, in r²SCAN.", "known_error": "Against measured lattices, for 17 dopants in Si, Ge, diamond, GaAs, GaSb and two oxides, the median error in the strain over the dopants' density was 0.25 Å³, or 9%, with every sign right, which passed our check. In those oxides, Nb's in SrTiO₃ was 1% too large, and Sn's in In₂O₃ 37% too small. It has no layered host.", "mean_linear_strain_percent": 0.02, "linear_strain_over_the_dopants'_density_ang3": 0.89, "gap's_further_change_eV": 0.001}, "bands": {"method": "Each method is a self-consistent run in VASP 6.6.1 (our patched build) on the structure above, with a Gaussian smearing of 0.08 eV and no spin–orbit coupling. Our own script unfolds its orbitals by projecting them on the host's Bloch states. A doped cell's band edge is where most of the weight of the host's edge state has gone, so the dopant's own states may lie in the gap beyond it. Where the dopant splits degenerate states, an edge or valley is the mean of those that fold onto one k-point of the cell. Changes are from the same cell with no dopant, and an edge's own shift is against the mean potential at the cores of the host's atoms beyond the dopant's neighbours. A share on an atom is that of the weight within all the atoms' spheres. Carriers count as free where over half of their orbital (or 35%, if that gives a whole number of them) lies on the host's few states nearest the edge, or nearly all on its nearest dozen, and the edge itself holds some. Two filled orbitals that share one such state evenly count as one. The plane waves reach 430 eV, with the PAW files Ga_d_GW and Si_GW. The undoped host's Fermi surface for that many carriers comes from fine k-meshes of its primitive cell, in the same method, at 0 K, and gives the rigid bands' values. The unfolded band's shift and slope at 4 pairs of k-points then give the values with the dopant, and those with the same carriers in a uniform background in its place. Those points lie away from the array's Bragg planes, on HSE06's surface for the nearest of 0.5, 1, 2 or 3 carriers in the cell. An ordered array also slows an orbital just by mixing in the host's states that it folds nearby, as a random alloy wouldn't. So the slope is divided by that which the same mixture of up to 14 of the nearest would have in the rigid bands. The Fermi level and the edges keep the array's repulsion between those states, except among nearly level ones, whose mean is taken. The optical mass is ne²/ε₀ωp², with ωp unscreened, so a measured plasma edge lies lower by about √ε∞. It has no enhancement by phonons. None of these functionals has the carriers' dynamical screening, which narrows a real doped crystal's gap, and only the hybrid has part of their exchange. The array folds host states near the valence edge onto each other, and the dopant's self-consistent potential mixes them. The scattering potential is the root-mean-square matrix element between those that first become nearly level, about 0.12 eV from the edge and 0.39 Å⁻¹ apart, times the cell's volume. Where a second band is nearly level at the same wavevector, the mean includes the element with it too, which may be zero by symmetry. In the Born approximation the rate of scattering between them goes as its square. It isn't a mobility, and says nothing of scattering between other states. It's left out where the dopant mixes them strongly with further levels.", "known_error": "The masses missed our check against measured plasma energies: for 10 pairs of host and dopant, HSE06's median error was 32%, and the meta-GGAs' 19 to 34%. In HSE06, Mo in In₂O₃ got no mass, and counts as a miss. P in Ge was within 1%, Sn in In₂O₃ about 10% too light, C in GaAs 45% too heavy, and Nb in SrTiO₃ 65% too light. Two labs' masses for Al in ZnO themselves differ by a factor of 1.8. The rise of the absorption edge, or of the Fermi level over the valence edge, missed our check: for 10 donors in oxides and GaN, HSE06's was always above the measured one, by a median of 0.24 eV, or 82%, and the meta-GGAs' by 0.23 to 0.29 eV. It had the right order in 39 of the 41 pairs of one lab's samples that differ by over 0.05 eV. The gap's narrowing by carriers missed our check: for Si in β-Ga₂O₃ and Zn in GaAs, HSE06 gave only about 12% of that inferred from measurements, and the meta-GGAs about 5%. In our tests on F in ZnO and Al in Si, a cutoff of 620 eV with finer grids moved the meta-GGAs' change of gap, Fermi level and mass by at most 1%. For Al in 54 atoms of Si, a finer k-mesh moved HSE06's by 3%, 1% and under 1%. The array's shape matters. For 147 dopants in two shapes of cell, scaled to one concentration, r²SCAN's change of gap differed by a median of 0.012 eV (28% of it), and for one in ten by over 0.04 eV, or more than its own size. Between two shapes of cell, for 120 donors and acceptors in r²SCAN, the dopant's effect on the Fermi level differed by a median of 0.006 eV (2% of its depth), and for one in ten by over 0.04 eV (9%). Its effect on the mass differed by under 4% of the mass for nine in ten.", "r²SCAN, a meta-GGA": {"k_mesh": "3×3×3, through Γ", "spin": "It was run without spin.", "outcome": "Each dopant gives 1 free hole to the host's valence band, or 2.3×10²⁰ cm⁻³.", "undoped_gap_eV": 0.779, "gap_change_eV": -0.035, "conduction_edge": {"shift_eV": 0.018, "weight_kept_percent": 99, "on_the_dopant_percent": 0.4}, "valence_edge": {"shift_eV": 0.053, "weight_kept_percent": 95, "on_the_dopant_percent": 2.6}, "free_holes": {"with_the_dopant": {"fermi_level_below_the_valence_edge_eV": 0.111, "fermi_level_below_the_conduction_edge_eV": 0.855, "optical_mass_in_electron_masses": 0.332, "unscreened_plasma_energy_eV": 0.976}, "undoped_in_a_uniform_background": {"gap_change_eV": 0.005, "fermi_level_below_the_valence_edge_eV": 0.118, "optical_mass_in_electron_masses": 0.323, "unscreened_plasma_energy_eV": 0.99}, "undoped_with_rigid_bands": {"fermi_level_below_the_valence_edge_eV": 0.118, "optical_mass_in_electron_masses": 0.323, "unscreened_plasma_energy_eV": 0.99, "states_at_the_fermi_level_per_eV_cm3": 3e+21}, "rigid_bands'_change_with_spin_orbit_coupling": {"fermi_level's_depth_eV": 0.015, "optical_mass_percent": 5}}, "band_at_the_fermi_surface": {"slope_over_the_undoped_band's": 0.97, "at_each_pair_of_k_points": [0.97, 0.97, 0.97, 0.97], "with_only_the_seven_nearest_put_down_to_the_array": 0.96, "with_the_array's_own_slowing": 0.94, "weight_kept_percent": 90, "on_the_dopant_percent": 3.2, "mostly_in_its_shell": "p", "on_the_replaced_atom_when_undoped_percent": 0.5}, "scattering_potential_for_holes_eV_ang3": 110.0}, "TASK, a meta-GGA made for band gaps": {"k_mesh": "3×3×3, through Γ", "spin": "It was run without spin.", "outcome": "Each dopant gives 1 free hole to the host's valence band, or 2.3×10²⁰ cm⁻³.", "undoped_gap_eV": 1.024, "gap_change_eV": -0.038, "conduction_edge": {"shift_eV": 0.019, "weight_kept_percent": 99, "on_the_dopant_percent": 0.3}, "valence_edge": {"shift_eV": 0.057, "weight_kept_percent": 95, "on_the_dopant_percent": 2.4}, "free_holes": {"with_the_dopant": {"fermi_level_below_the_valence_edge_eV": 0.126, "fermi_level_below_the_conduction_edge_eV": 1.112, "optical_mass_in_electron_masses": 0.304, "unscreened_plasma_energy_eV": 1.02}, "undoped_in_a_uniform_background": {"gap_change_eV": 0.005, "fermi_level_below_the_valence_edge_eV": 0.133, "optical_mass_in_electron_masses": 0.296, "unscreened_plasma_energy_eV": 1.03}, "undoped_with_rigid_bands": {"fermi_level_below_the_valence_edge_eV": 0.133, "optical_mass_in_electron_masses": 0.296, "unscreened_plasma_energy_eV": 1.03, "states_at_the_fermi_level_per_eV_cm3": 2.7e+21}}, "band_at_the_fermi_surface": {"slope_over_the_undoped_band's": 0.97, "at_each_pair_of_k_points": [0.97, 0.97, 0.97, 0.97], "with_only_the_seven_nearest_put_down_to_the_array": 0.96, "with_the_array's_own_slowing": 0.95, "weight_kept_percent": 90, "on_the_dopant_percent": 3.1, "mostly_in_its_shell": "p", "on_the_replaced_atom_when_undoped_percent": 0.5}, "scattering_potential_for_holes_eV_ang3": 120.0}, "LAK, a meta-GGA made for gaps and bonding": {"k_mesh": "3×3×3, through Γ", "spin": "It was run without spin.", "outcome": "Each dopant gives 1 free hole to the host's valence band, or 2.3×10²⁰ cm⁻³.", "undoped_gap_eV": 1.137, "gap_change_eV": -0.042, "conduction_edge": {"shift_eV": 0.018, "weight_kept_percent": 99, "on_the_dopant_percent": 0.3}, "valence_edge": {"shift_eV": 0.06, "weight_kept_percent": 94, "on_the_dopant_percent": 3.0}, "free_holes": {"with_the_dopant": {"fermi_level_below_the_valence_edge_eV": 0.108, "fermi_level_below_the_conduction_edge_eV": 1.203, "optical_mass_in_electron_masses": 0.354, "unscreened_plasma_energy_eV": 0.946}, "undoped_in_a_uniform_background": {"gap_change_eV": 0.005, "fermi_level_below_the_valence_edge_eV": 0.117, "optical_mass_in_electron_masses": 0.339, "unscreened_plasma_energy_eV": 0.966}, "undoped_with_rigid_bands": {"fermi_level_below_the_valence_edge_eV": 0.117, "optical_mass_in_electron_masses": 0.339, "unscreened_plasma_energy_eV": 0.966, "states_at_the_fermi_level_per_eV_cm3": 3e+21}}, "band_at_the_fermi_surface": {"slope_over_the_undoped_band's": 0.96, "at_each_pair_of_k_points": [0.96, 0.96, 0.96, 0.96], "with_only_the_seven_nearest_put_down_to_the_array": 0.95, "with_the_array's_own_slowing": 0.92, "weight_kept_percent": 87, "on_the_dopant_percent": 3.8, "mostly_in_its_shell": "p", "on_the_replaced_atom_when_undoped_percent": 0.5}, "scattering_potential_for_holes_eV_ang3": 130.0}, "no_result": {"HSE06": "It wasn't run in this cell."}, "agreement": "The methods agree on the number of free carriers. At the undoped lattice the gap narrows in r²SCAN, TASK and LAK. Against the rigid bands', the optical mass changes by no more than 8% in r²SCAN, TASK and LAK."}, "run_times": ["PBEsol relaxation of a doped cell in VASP, 6 runs (64 atoms): 161 to 376 s each on 8 vCPUs (AMD EPYC, Intel Xeon).", "r²SCAN relaxation of a doped cell in VASP (64 atoms): 581 s on 16 vCPUs (AMD EPYC).", "r²SCAN relaxation of a doped cell in VASP, 9 runs (64 to 216 atoms): 1,424 to 8,219 s each on 32 vCPUs (AMD EPYC, Intel Xeon).", "r²SCAN bands of the doped cell in VASP (216 atoms): 2,943 s on 32 vCPUs (AMD EPYC).", "r²SCAN bands of the undoped cell in VASP (216 atoms): 3,645 s on 32 vCPUs (AMD EPYC).", "r²SCAN bands of the undoped cell with carriers in a uniform background in VASP (216 atoms): 2,790 s on 32 vCPUs (AMD EPYC).", "TASK bands of the doped cell in VASP (216 atoms): 3,295 s on 32 vCPUs (Intel Xeon).", "TASK bands of the undoped cell in VASP (216 atoms): 3,363 s on 32 vCPUs (AMD EPYC).", "TASK bands of the undoped cell with carriers in a uniform background in VASP (216 atoms): 4,594 s on 32 vCPUs (AMD EPYC).", "LAK bands of the doped cell in VASP (216 atoms): 3,025 s on 32 vCPUs (AMD EPYC).", "LAK bands of the undoped cell in VASP (216 atoms): 4,437 s on 32 vCPUs (AMD EPYC).", "LAK bands of the undoped cell with carriers in a uniform background in VASP (216 atoms): 2,687 s on 32 vCPUs (Intel Xeon).", "r²SCAN stress of the doped cell in VASP (216 atoms): 3,545 s on 32 vCPUs (AMD EPYC).", "r²SCAN stress of the undoped cell in VASP (216 atoms): 4,158 s on 32 vCPUs (AMD EPYC)."]}